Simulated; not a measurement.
{"material": "amorphous GeO₂", "defect": "electrons trapped by the film itself, singly and as a closed-shell pair", "method": "These results are calculated by density functional theory, in the hybrid HSE06 unless a key names another functional. The film is modelled by 6 periodic cells, with no surface, which were chosen from 11 for a low energy and a wide gap. First the learned potential PET-MAD-S 1.6 quenched them from the melt at about 60 K/ps, with springs to keep hot anions from pairing. r²SCAN then aged each by keeping whichever of over 100 local disturbances lowered it, and r²SCAN+rVV10 relaxed it to zero stress. Plain r²SCAN then relaxed its atoms once more. Each site is one cell, with the deepest trap that was found in it at each charge. A pair can lie elsewhere than a single carrier, or switch several bonds, so U needn't be one trap's. Our plane-wave PAW DFT code relaxed each charge at fixed volume and spin, first in r²SCAN (500 eV) from distorted starts and from the neighbouring charges' structures, and then in HSE06 (450 eV) from the best of those, at the k-point (¼, ¼, ¼), with Γ too for the band edges. Spin–orbit coupling and zero-point motion are left out. Charged cells have Kumagai and Oba's correction, and vertical levels that of Gake et al., both in our own code, with the film's dielectric constants from perturbation theory in r²SCAN, at Γ in one to three of its cells.", "known_error": "In our tests, mostly on vacancies, H and main-group guests in oxides and nitrides, a site's thermodynamic level in HSE06 moved by 0.05 eV in VASP at the same structures (root mean square), by 0.2 in a cell four times as large, and by 0.2 with 60% more starts, which moved a mean of six sites by 0.1. Most hardly moved, and a few by 1 eV or more. Those starts moved HSE06's vertical levels by 0.4 eV, and formation energies in both HSE06 and r²SCAN by 0.2, apart from two sites in Si₃N₄. Where we compared them, HSE06's gaps of such cells lay from about 1.5 eV under measured ones (SiO₂ and AlN) to about 1 over (Nb₂O₅), so whether a level near an edge is in a real film's gap isn't settled.", "check_against_measurements": "In HSE06, eleven vertical levels in amorphous oxides were 0.9 eV from measured absorption, photoemission and detrapping energies (root mean square), which misses our bar of 0.6, though an absorption also has the attraction that these leave out. The error in a change was 1.2 eV, against 2.1 for predicting none. HSE06's thermodynamic levels in two silicate glasses failed against redox potentials in melts: under 80% of pairs were in order, and changes were worse than predicting none. A melt compensates each charge and these cells don't, and the errors follow the defect's charge, by about 1 eV for each unit.", "definitions": "A level is the Fermi level at which two relaxed charges are equal in energy, whatever barrier lies between them. A vertical level keeps the atoms of its first charge, and has no attraction between electron and hole. Each method's edges are its own highest filled and lowest empty levels of the same cell with nothing added. They can be tail states, and they and the film's own traps can lie on the miscoordinated atoms that a fast quench leaves. U is the level at which a charge gains an electron less that at which it loses one. A carrier counts as spread if under about half of it lies in a sphere of 15 atoms' volume. So small a cell can't hold a shallow, hydrogen-like state. A state with no unpaired electron is spin-restricted. Each method has its own state of each charge, which is the lowest that it found, except that one with a spread carrier has to be 0.7 eV lower to count. Charges that weren't tried can be lower, as the film itself can trap further carriers. A bond is any contact within 0.45 Å of the covalent radii's sum that no third atom bridges at over 80°. An atom's spin or share is that in its Voronoi cell.", "charges_tried": ["0", "−1", "−2"], "site": "6 of 6", "the_host_cells_atoms_by_number_of_bonds_in_r2scan": {"Ge": {"4": 36}, "O": {"2": 72}}, "structure_before_relaxing_made_from_the_r2scan_host": {"lattice_angstrom": [[12.216, -0.336, -0.375], [-0.352, 12.298, 0.174], [-0.378, 0.186, 11.481]], "positions_angstrom": {"Ge1": [4.86, 0.44, 0.19], "Ge2": [6.83, 8.52, 10.1], "Ge3": [-0.54, 3.35, 10.43], "Ge4": [0.73, 9.36, 10.86], "Ge5": [4.32, 2.21, 8.97], "Ge6": [9.07, 8.0, 1.31], "Ge7": [1.39, 0.42, 5.83], "Ge8": [5.92, 10.61, 8.27], "Ge9": [1.84, 3.31, 5.37], "Ge10": [2.24, 6.26, 4.77], "Ge11": [1.4, 2.48, 8.1], "Ge12": [11.34, 9.26, 7.46], "Ge13": [0.03, 0.58, 3.05], "Ge14": [2.13, 7.08, 8.0], "Ge15": [7.05, 9.04, 5.98], "Ge16": [1.27, 8.75, 3.51], "Ge17": [6.58, 1.39, 7.22], "Ge18": [6.08, 2.75, 1.65], "Ge19": [10.29, 5.98, 3.48], "Ge20": [3.29, 4.46, 1.14], "Ge21": [4.14, 5.23, 9.86], "Ge22": [1.81, 9.72, 6.42], "Ge23": [4.03, 10.02, 10.54], "Ge24": [-0.35, 6.58, 10.3], "Ge25": [3.63, 7.49, 2.4], "Ge26": [1.88, 1.79, 1.03], "Ge27": [6.91, 4.95, 11.27], "Ge28": [7.38, 5.02, 2.96], "Ge29": [11.21, 3.07, 3.67], "Ge30": [9.01, 1.97, 5.55], "Ge31": [6.43, 7.96, 3.19], "Ge32": [9.42, 6.96, 6.29], "Ge33": [11.46, 10.01, 1.29], "Ge34": [9.22, 1.82, 8.48], "Ge35": [9.28, 11.52, 6.87], "Ge36": [8.71, 6.24, 9.04], "O37": [11.63, 1.87, 2.5], "O38": [2.03, 3.4, 1.7], "O39": [2.29, 3.55, 7.04], "O40": [2.88, 4.55, 10.86], "O41": [0.54, 10.41, 0.48], "O42": [0.18, 3.42, 8.85], "O43": [-0.02, 9.72, 9.33], "O44": [9.75, 2.62, 7.01], "O45": [10.88, 11.55, 1.84], "O46": [1.59, 0.6, 2.27], "O47": [3.52, 6.52, 8.88], "O48": [2.37, 8.69, 2.14], "O49": [0.56, 1.89, -0.12], "O50": [5.15, 1.23, 10.16], "O51": [9.58, 0.33, 5.34], "O52": [1.99, 6.26, 6.47], "O53": [7.41, 7.42, 8.84], "O54": [8.11, 7.6, -0.08], "O55": [2.33, 1.67, 4.97], "O56": [-0.35, 4.98, 11.04], "O57": [7.47, 2.04, 8.59], "O58": [10.27, 6.95, 2.03], "O59": [6.99, 3.31, 3.04], "O60": [6.51, 3.29, 11.62], "O61": [4.78, 3.91, 1.82], "O62": [9.41, 0.08, 8.22], "O63": [2.63, 1.84, 9.15], "O64": [5.15, 8.23, 2.01], "O65": [6.4, 11.95, 7.29], "O66": [4.89, 1.72, 7.39], "O67": [8.73, 5.37, 3.98], "O68": [9.08, 5.65, 7.42], "O69": [2.01, 11.43, 6.69], "O70": [8.31, 10.18, 6.35], "O71": [6.22, 6.23, 3.46], "O72": [10.04, 9.28, 0.63], "O73": [10.02, 8.15, 7.45], "O74": [4.78, 3.89, 8.95], "O75": [5.81, 9.23, 7.19], "O76": [5.75, 1.04, 1.59], "O77": [2.24, 9.49, 4.76], "O78": [9.56, 2.81, 4.15], "O79": [-0.15, 12.2, 4.83], "O80": [3.34, 1.26, 0.28], "O81": [10.88, 10.87, 7.05], "O82": [10.2, 6.75, 9.81], "O83": [3.65, 7.04, 4.11], "O84": [11.3, 4.65, 2.97], "O85": [0.3, 7.75, 11.42], "O86": [0.6, 6.76, 8.8], "O87": [2.43, 4.57, 4.33], "O88": [7.99, 8.47, 2.6], "O89": [8.1, 4.91, 10.01], "O90": [4.17, 11.19, 11.86], "O91": [10.01, 2.49, 9.87], "O92": [5.13, 8.65, 10.6], "O93": [2.62, 8.74, 7.64], "O94": [0.89, 7.09, 3.99], "O95": [7.26, 2.0, 5.72], "O96": [0.08, 3.34, 5.4], "O97": [2.45, 9.33, 10.61], "O98": [4.36, 10.87, 9.03], "O99": [10.63, 6.73, 5.05], "O100": [-0.19, 9.58, 3.14], "O101": [7.88, 5.41, 1.32], "O102": [7.87, 7.52, 5.71], "O103": [6.14, 9.1, 4.48], "O104": [7.12, 10.16, 9.5], "O105": [0.17, 9.12, 6.52], "O106": [5.48, 5.87, 10.8], "O107": [0.64, 1.18, 7.22], "O108": [3.06, 6.14, 1.46]}}, "gap_in_hse06_ev": 5.16, "gap_in_r2scan_ev": 3.88, "levels": [{"charges": "0/−1", "above_valence_edge_in_hse06_ev": 5.69, "below_conduction_edge_in_hse06_ev": -0.54, "above_valence_edge_in_r2scan_ev": 4.61, "notes_on_hse06": ["Here it lies above the conduction edge, so charge −1 is at best metastable."]}, {"charges": "−1/−2", "above_valence_edge_in_hse06_ev": 4.78, "below_conduction_edge_in_hse06_ev": 0.38, "above_valence_edge_in_r2scan_ev": 3.86, "notes_on_hse06": ["Here neither charge is the lowest anywhere in the gap."]}, {"charges": "0/−2", "above_valence_edge_in_hse06_ev": 5.24, "below_conduction_edge_in_hse06_ev": -0.08, "above_valence_edge_in_r2scan_ev": 4.24, "notes_on_hse06": ["Here it lies above the conduction edge, so charge −2 is at best metastable."]}], "vertical_levels": [{"from_charge": "−1", "to_charge": "0", "above_valence_edge_in_hse06_ev": 3.51, "below_conduction_edge_in_hse06_ev": 1.65}, {"from_charge": "−1", "to_charge": "−2", "above_valence_edge_in_hse06_ev": 6.41, "below_conduction_edge_in_hse06_ev": -1.25, "notes_on_hse06": ["Here it lies within the conduction band."]}, {"from_charge": "−2", "to_charge": "−1", "above_valence_edge_in_hse06_ev": 2.88, "below_conduction_edge_in_hse06_ev": 2.28}], "u_by_charge_in_hse06_ev": {"−1": -0.92}, "states_in_hse06": [{"charge": "0", "unpaired_electrons": 0, "lowest_of_the_charges_tried_at_fermi_levels": "throughout the gap", "unpaired_electrons_tried_in_either_method": [0], "starts": {"HSE06": 1, "r²SCAN": 3}, "largest_force_ev_per_angstrom": 0.02, "relaxed_positions_of_atoms_that_moved_over_0.15_angstrom": {"O80": [3.27, 1.1, 0.26]}}, {"charge": "−1", "unpaired_electrons": 1, "carriers": "bound", "correction_included_in_hse06_ev": 0.27, "atoms_with_most_spin": [{"atom": "Ge24", "spin": 0.42, "bonds": "O at 1.81, O at 1.83, O at 1.92, O at 2.07 Å"}, {"atom": "O56", "spin": 0.17, "bonds": "Ge at 1.72, Ge at 1.92 Å"}, {"atom": "O86", "spin": 0.14, "bonds": "Ge at 1.71, Ge at 2.07 Å"}], "other_minima": [{"uncorrected_energy_over_this_in_hse06_ev": 0.09, "unpaired_electrons": 1}, {"uncorrected_energy_over_this_in_hse06_ev": 0.31, "unpaired_electrons": 1}], "unpaired_electrons_tried_in_either_method": [1], "starts": {"HSE06": 6, "r²SCAN": 16}, "largest_force_ev_per_angstrom": 0.031, "relaxed_positions_of_atoms_that_moved_over_0.15_angstrom": {"Ge3": [-0.66, 3.28, 10.6], "Ge14": [2.3, 7.27, 7.96], "Ge22": [1.93, 9.81, 6.36], "O39": [2.16, 3.65, 7.13], "O42": [0.1, 3.39, 9.02], "O43": [-0.12, 9.94, 9.39], "O46": [1.63, 0.69, 2.39], "O47": [3.7, 6.58, 8.77], "O56": [-0.62, 4.85, 11.3], "O61": [4.8, 3.88, 1.67], "O77": [2.26, 9.63, 4.66], "O80": [3.26, 1.08, 0.26], "O81": [10.92, 10.82, 6.9], "O86": [0.83, 7.33, 8.86], "O91": [9.96, 2.26, 9.94], "O93": [2.91, 8.85, 7.43], "O105": [0.33, 9.15, 6.56]}}, {"charge": "−2", "unpaired_electrons": 0, "carriers": "bound", "correction_included_in_hse06_ev": 1.04, "trapped_pairs": [{"what": "a pair of electrons", "mainly_on": [{"atom": "Ge2", "share": 0.46, "bonds": "O at 1.90, O at 1.91, O at 2.18 Å"}, {"atom": "O92", "share": 0.14, "bonds": "Ge at 1.71, Ge at 1.91 Å"}, {"atom": "O53", "share": 0.12, "bonds": "Ge at 1.74, Ge at 1.90 Å"}]}], "unpaired_electrons_tried_in_either_method": [0], "starts": {"HSE06": 1, "r²SCAN": 27}, "largest_force_ev_per_angstrom": 0.045, "relaxed_positions_of_atoms_that_moved_over_0.15_angstrom": {"Ge1": [4.87, 0.65, 0.02], "Ge2": [7.42, 9.15, 10.25], "Ge3": [-0.65, 3.39, 10.33], "Ge4": [0.93, 9.38, 10.84], "Ge5": [4.25, 2.63, 8.9], "Ge6": [9.1, 7.55, 1.34], "Ge7": [1.56, 0.42, 5.67], "Ge8": [5.72, 10.87, 7.83], "Ge12": [11.26, 9.5, 7.66], "Ge13": [-0.03, 0.43, 2.92], "Ge17": [6.31, 1.6, 6.98], "Ge18": [6.08, 2.99, 1.57], "Ge19": [10.37, 5.78, 3.66], "Ge21": [4.17, 5.51, 10.0], "Ge22": [1.7, 9.85, 6.44], "Ge23": [4.24, 10.2, 10.4], "Ge26": [1.8, 1.74, 0.88], "Ge27": [6.98, 5.54, 11.38], "Ge28": [7.47, 4.97, 3.18], "Ge29": [11.12, 2.78, 3.65], "Ge30": [8.84, 1.98, 5.69], "Ge32": [9.55, 6.98, 6.38], "Ge33": [11.42, 9.75, 1.26], "Ge34": [9.02, 2.14, 8.54], "Ge35": [8.76, 11.51, 7.61], "Ge36": [8.73, 6.48, 9.11], "O37": [11.46, 1.67, 2.36], "O39": [2.08, 3.58, 6.96], "O40": [3.02, 4.55, 10.94], "O41": [0.51, 10.26, 0.5], "O42": [-0.11, 3.14, 8.7], "O43": [0.28, 9.69, 9.27], "O44": [9.52, 2.9, 7.02], "O45": [10.83, 11.31, 1.81], "O46": [1.5, 0.56, 2.11], "O47": [3.36, 6.79, 9.16], "O49": [0.43, 1.92, -0.19], "O50": [5.07, 1.67, 10.09], "O51": [9.05, 0.3, 6.01], "O52": [2.3, 6.26, 6.52], "O53": [7.79, 7.92, 8.85], "O54": [8.18, 7.14, -0.09], "O55": [2.49, 1.69, 4.88], "O56": [-0.11, 4.96, 10.87], "O57": [7.25, 2.07, 8.41], "O58": [10.39, 6.76, 2.23], "O60": [6.46, 3.81, 11.63], "O61": [4.68, 3.94, 2.01], "O62": [9.52, 0.52, 8.66], "O63": [2.57, 2.21, 9.18], "O64": [5.23, 8.07, 2.02], "O65": [5.71, 12.23, 6.73], "O66": [4.69, 2.16, 7.28], "O67": [8.84, 5.12, 4.21], "O68": [9.13, 5.75, 7.54], "O69": [2.33, 11.47, 6.32], "O71": [6.34, 6.19, 3.68], "O72": [10.1, 8.85, 0.64], "O73": [10.41, 8.03, 7.47], "O74": [4.71, 4.31, 8.87], "O75": [5.77, 9.34, 6.99], "O76": [5.72, 1.3, 1.41], "O77": [2.11, 9.2, 4.89], "O78": [9.54, 2.36, 4.16], "O80": [3.18, 1.02, 0.15], "O81": [10.3, 10.82, 8.13], "O82": [10.29, 6.69, 9.94], "O84": [11.29, 4.41, 3.1], "O85": [0.58, 7.7, 11.24], "O86": [0.54, 6.65, 8.63], "O88": [8.06, 8.29, 2.53], "O89": [7.88, 5.18, 9.92], "O90": [4.46, 11.44, 11.64], "O91": [9.82, 2.99, 9.87], "O92": [5.51, 9.06, 10.3], "O93": [2.38, 8.81, 7.65], "O94": [0.94, 6.93, 3.99], "O95": [7.11, 2.32, 5.61], "O96": [0.09, 2.97, 5.28], "O97": [2.65, 9.56, 10.77], "O98": [4.31, 11.04, 8.84], "O99": [10.76, 6.6, 5.15], "O101": [8.04, 5.49, 1.6], "O102": [8.04, 7.55, 5.71], "O103": [6.31, 9.09, 4.43], "O104": [7.28, 11.04, 8.61], "O105": [-0.02, 10.04, 6.57], "O106": [5.36, 6.2, 11.04], "O107": [0.88, 0.97, 7.18]}}]}